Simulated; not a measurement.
{"formula": "NiSe2", "space_group": "Pnnm", "property": "magnetic ground state among collinear orders", "method": {"name": "r²SCAN", "program": "dft", "known_error": "On insulators without a U in our tests, it told rightly whether a magnet has a net moment or is an antiferromagnet in 124 of 135, missed measured ordered moments by 0.4 μB on average, and gave an order to 9 of 22 that really have none. Its competing phases and elements may have used one too. Put on one zero, their energies agreed within 0.13 meV per atom in nine of ten, but about one magnetic run in fifty ended in another state."}, "notes": ["The moments are spins alone, and a site's is that within a sphere whose radius is about 0.4 of its atom's shortest bond.", "r²SCAN's large moments can open a gap in a chalcogenide or pnictide of Fe, Co or Ni that is really a metal, as FeSe is, though a real gap may also be over twice as wide."], "caution": "Some of these results are doubtful; see the notes after them.", "structure": {"cell": {"a": 4.946, "b": 6.053, "c": 3.74}, "sites": [["Ni", "2a", 0, 0, 0], ["Se", "4g", 0.1948, 0.3817, 0]], "relaxed_in": "r²SCAN", "starting_structure": "a calculated one from the Materials Project"}, "values": {"magnetic_order": "antiferromagnetic", "kind_of_order_is_decided_in_this_method": true, "net_moment_μB_per_formula_unit": 0.0, "site_moments_μB": {"Ni": [1.18, -1.18], "Se": [0.05, -0.05]}, "list_of_orders": [{"order": "the ground state's order (spins opposed in half of the Ni–Ni pairs at 3.74 Å, 3/4 at 4.33 Å and none at 4.95 Å)", "energy_meV_per_magnetic_atom": -138}, {"order": "spins opposed in all of the Ni–Ni pairs at 3.74 Å, half at 4.33 Å and none at 4.95 Å", "energy_meV_per_magnetic_atom": -136}, {"order": "spins opposed in none of the Ni–Ni pairs at 3.74 Å, all at 4.33 Å and none at 4.95 Å", "energy_meV_per_magnetic_atom": -115}, {"order": "spins opposed in none of the Ni–Ni pairs at 3.74 Å, half at 4.33 Å and all at 4.95 Å", "energy_meV_per_magnetic_atom": -109}, {"order": "parallel spins", "energy_meV_per_magnetic_atom": 0}]}, "ground_state": {"method": "r²SCAN", "program": "dft", "energy_above_hull_meV_per_atom": 0}, "notes_on_the_results": {"notes": ["By their coarse meshes of k-points, the list's energies can be several meV off.", "Spins are opposed in half of the Ni–Ni pairs at 3.74 Å and in 3/4 at 4.33 Å.", "This is the lowest state found from 21 collinear starts. The list's distances and energies, per Ni, are from rougher runs with fewer k-points, on one structure close to the final one. With the two compared states relaxed and with the full k-points, this state lies 142 meV per Ni below parallel spins. The list leaves out further states, from −106 up. In the list, the states at −115, −109 and 0 are metals.", "By our own fit to the orders' energies, the couplings compete. So a non-collinear order, which this search leaves out, is likely to be lower.", "Parallel spins gain 46 meV per Ni over the state without moments, to which they first led, when they are relaxed from the opposed order's symmetrised structure and larger moments. That shifts atoms by up to 0.06 Å, and the gain includes any tilts or other moves that come with it. The comparison of the orders is with that state.", "In its magnetic order, a distortion strains the crystal by up to 0.4% and shifts atoms by up to 0.03 Å, which is averaged out in the structure that is given. Before that averaging, Ni has 6 Se at 2.49 to 2.53 Å."]}}